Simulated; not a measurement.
{"formula": "La2NiPt4Si3", "space_group": "P-4m2", "property": "electric field gradients and quadrupole couplings", "method": {"name": "r²SCAN", "program": "our DFT code", "known_error": "These runs use our DFT code's usual PAW data, as the ground state did."}, "notes": ["The gradients are for atoms at rest. Vzz is the tensor's principal value of largest size. A coupling is the size of eQVzz/h, for the isotope's tabulated quadrupole moment Q (Stone, IAEA, INDC(NDS)-0833, 2021). A site's number counts its element's sites in the structure's order.", "Spin–orbit coupling is left out, which can move the gradients at and beside Pt. In our tests it moved some heavy elements' by next to nothing, and Bi's in Bi₂Se₃ by over half.", "The gradients are those of the magnetic state, whose order, uneven filling of the orbitals or slight distortion can give a site a gradient or an asymmetry that the structure's symmetry forbids. Where it makes a site's atoms differ, the largest is given. An NQR line leaves out the hyperfine field of that order, which would split it."], "caution": "Some of these results are doubtful; see the notes after them.", "structure": {"cell": {"a": 4.279, "c": 9.913}, "sites": [["La", "2g", 0, 0.5, 0.2382], ["Ni", "1a", 0, 0, 0], ["Pt", "1c", 0.5, 0.5, 0.5], ["Pt", "1d", 0, 0, 0.5], ["Pt", "2g", 0, 0.5, 0.8705], ["Si", "1b", 0.5, 0.5, 0], ["Si", "2g", 0, 0.5, 0.6284]], "relaxed_in": "r²SCAN", "starting_structure": "a calculated one from the Alexandria database"}, "values": {"sites": {"La": {"Vzz_1e21_V_per_m2": 3.29, "asymmetry": 0.99, "isotope": "139La", "quadrupole_coupling_size_MHz": 16.4, "highest_NQR_line_MHz": 3.14}, "Ni": {"Vzz_1e21_V_per_m2": 0.21, "asymmetry": 0.0, "isotope": "61Ni", "quadrupole_coupling_size_MHz": 0.841, "highest_NQR_line_MHz": 0.421}, "Pt1": {"Vzz_1e21_V_per_m2": 0.4, "asymmetry": 0.0, "Vzz_axis": "along c"}, "Pt2": {"Vzz_1e21_V_per_m2": 0.34, "asymmetry": 0.0, "Vzz_axis": "along c"}, "Pt3": {"Vzz_1e21_V_per_m2": 18.7, "asymmetry": 0.59, "Vzz_axis": "at right angles to c"}, "Si1": {"Vzz_1e21_V_per_m2": -0.9, "asymmetry": 0.0}, "Si2": {"Vzz_1e21_V_per_m2": -1.19, "asymmetry": 0.28}}}, "ground_state": {"method": "r²SCAN", "program": "our DFT code", "energy_above_hull_meV_per_atom": 63, "magnetic_order": "ferromagnetic", "kind_of_order_is_decided_in_this_method": false}, "notes_on_the_results": {"notes": ["At Pt1, a coarser mesh of k-points changes the gradient by 13%.", "At Pt2, a coarser mesh of k-points changes the gradient by 5%.", "By Löwdin's projections in our DFT code, Pt1's d orbitals hold 8.98 electrons, and dxy + dx²−y² − (dxz + dyz)/2 − dz² is −0.04, with z along the axis of Vzz; Pt2's d orbitals hold 8.98 electrons, and dxy + dx²−y² − (dxz + dyz)/2 − dz² is −0.01, with z along the axis of Vzz; Pt3's d orbitals hold 8.96 electrons, and dxy + dx²−y² − (dxz + dyz)/2 − dz² is −0.07, with z along the axis of Vzz. These counts move charge from anions to cations, so they compare only between sites with like neighbours, and to about 0.03 electron. A positive imbalance makes Vzz more positive, but uneven p orbitals, which aren't counted, often outweigh it.", "The gradient at Pt1, Pt2 and Pt3 is what is left of large parts that cancel.", "The gradient at Ni is less sure than the known error says. In our repeats of gradients over 0.3 × 10²¹ V/m² that passed our other checks, our DFT code's and VASP's sizes differed by over a quarter at 17 of 48 sites of Ni, against 4% of the sites of most other elements.", "At La, Ni, Si1 and Si2, a coarser mesh of k-points may change the gradient by up to a quarter, or by 0.04 × 10²¹ V/m² where it is small.", "We haven't compared a gradient at Pt1, Pt2 and Pt3 with measurement, so the known error doesn't cover it.", "Where the asymmetry is near 1, Vzz's sign and axis say little.", "The remaining notes are on the crystal's structure and ground state.", "The magnetic order is undecided, since the lowest states are too close to rank with confidence. DFT often gives a metal weak moments that the real one lacks, so this one's may not be real."]}, "run_times": {"this_property": ["Our DFT code, r²SCAN single point with electric field gradients (10 atoms, 2,250 k-points, spin-polarised): 2.8 min on 16 vCPUs (Intel Xeon).", "Our DFT code, r²SCAN single point with electric field gradients on a coarser k-mesh as a check (10 atoms, 1,024 k-points, spin-polarised): 6.8 min on 4 vCPUs (Intel Xeon).", "Our DFT code, r²SCAN single point (10 atoms, 486 k-points, spin-polarised): 61 s on 16 vCPUs (AMD EPYC).", "Together these used 88 vCPU-minutes."]}}